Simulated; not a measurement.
{"formula": "NiRu3Ga4", "space_group": "Pmmm", "property": "Bader charges", "method": {"name": "r²SCAN, with Bader's analysis of the density", "program": "our DFT code", "known_error": "In our tests on over 100 crystals, our DFT code's and VASP's mean charges of an element differed by 0.01 e in the median, and by about 0.3 e at most, in perchlorates, where our DFT code's match a calculation with all the electrons."}, "notes": ["Sites are numbered by element in the order of the structure's list, and are given only where an element's atoms differ by 0.05 e or more.", "A Bader charge is not an oxidation state: in a salt it's usually smaller, and in an alloy it also counts how the atoms share the space.", "Our own script averages the atoms' charges, and gives any maximum of the density on a bond between two like atoms of a non-metal or metalloid to those atoms.", "Electrons between the atoms, as in an electride, count as an atom's unless the density has a maximum there."], "values": {"mean_charges_e": {"Ni": -0.24, "Ru": -0.63, "Ga": 0.53}, "charges_of_unlike_sites_e": {"Ga1": 0.49, "Ga2": 0.58, "Ga3": 0.53}, "mean_basin_volumes_Å3": {"Ni": 12.3, "Ru": 16.2, "Ga": 11.0}}, "structure": {"cell": {"a": 3.043, "b": 4.147, "c": 8.336}, "sites": [["Ni", "1a", 0, 0, 0], ["Ru", "1c", 0, 0, 0.5], ["Ru", "2r", 0, 0.5, 0.238], ["Ga", "1f", 0.5, 0.5, 0], ["Ga", "1h", 0.5, 0.5, 0.5], ["Ga", "2s", 0.5, 0, 0.2491]], "relaxed_in": "r²SCAN", "starting_structure": "a calculated one from the Alexandria database"}, "ground_state": {"method": "r²SCAN", "program": "our DFT code", "energy_above_hull_meV_per_atom": 3, "magnetic_order": "none"}, "run_times": {"this_property": ["Our DFT code, r²SCAN single point with Bader charges (8 atoms, 800 k-points): 41 s on 4 vCPUs (AMD EPYC)."]}}